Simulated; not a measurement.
{"formula": "TlPuTiCl6", "space_group": "C2/c", "property": "band gap", "method": {"name": "HSE06, without phonons or spin–orbit coupling", "program": "dft", "known_error": "We have no test on such magnets, and in our tests on four magnetic dioxides of actinides HSE06 missed the measured gap by 0.3 eV on average."}, "notes": ["Spin–orbit coupling, which is left out, may narrow this gap.", "In our tests on 202 insulators with thallium, it took 0.15 eV off the gap in the median, and up to 1.0.", "HSE06 can hold up moments and open a false gap in a compound that is really a metal, as many with one d electron or a mixed valence are.", "The remaining notes are on the crystal's structure and ground state.", "A partly filled 5f shell has several states in r²SCAN, and a calculation can end in one that is up to 0.1 eV per atom above the lowest, with another gap and another ranking of the magnetic orders.", "r²SCAN puts the filled 5f levels of plutonium too high and the empty ones too low, so the real gap may be much wider than r²SCAN's, as it was by 1.5 to 2 eV in our tests of three dioxides.", "r²SCAN+U+rVV10 can choose the wrong magnetic order, or give one to a crystal that really has none.", "With a U, an order of the d orbitals can distort a crystal far more than it really does."], "caution": "The crystal's structure or ground state is in some doubt; see the notes after the results.", "structure": {"cell": {"a": 6.991, "b": 11.616, "c": 13.448, "beta": 90.73}, "sites": [["Tl", "4a", 0, 0, 0], ["Pu", "4e", 0, 0.3334, 0.25], ["Ti", "4e", 0, 0.6638, 0.25], ["Cl", "8f", 0.1282, 0.4904, 0.8666], ["Cl", "8f", 0.1728, 0.1859, 0.8572], ["Cl", "8f", 0.2091, 0.1786, 0.362]], "relaxed_in": "r²SCAN+U+rVV10 (U = 1.4 eV on Ti)", "starting_structure": "a calculated one from the Alexandria database"}, "values": {"band_gap_eV": 1.66, "gap_type": "direct", "valence_top_at": "Γ", "conduction_bottom_at": "Γ", "least_direct_gap_eV": 1.66, "band_gap_with_spin_orbit_eV": null, "sizes_of_the_largest_moments_within_atomic_spheres_μB": {"Pu": 4.75, "Ti": 1.52}}, "ground_state": {"method": "r²SCAN+U+rVV10", "program": "dft", "energy_above_hull_meV_per_atom": 62, "band_gap_eV": 0.75, "band_gap_with_spin_orbit_eV": 0.81, "magnetic_order": "ferromagnetic", "kind_of_order_is_decided_in_this_method": false}, "notes_on_the_results": {"notes": ["Both edges belong to the majority spin.", "HSE06 with spin–orbit coupling isn't set up here for magnets. The change that the coupling makes in r²SCAN+U+rVV10 would leave a gap of 1.71 eV, but what it does to this partly filled shell there needn't hold in HSE06.", "The remaining notes are on the crystal's structure and ground state.", "The crystal's relaxation began in space group P-31c with 18 atoms in the primitive cell, and didn't keep that symmetry.", "The ground state's moments on plutonium are the spins alone, without the orbital moments that spin–orbit coupling brings. The real moments on plutonium, and their order, may be quite different, or they may vanish.", "The magnetic order is undecided, since the lowest states are too close to rank with confidence."]}, "run_times": {"this_property": ["HSE06 single point with band energies (18 atoms, 18 k-points, bands at 4 k-points, spin-polarised): 15 min on 16 vCPUs (Intel Xeon).", "HSE06 single point with band energies (18 atoms, 18 k-points, bands at 4 k-points, spin-polarised): 14 min on 32 vCPUs (Intel Xeon).", "PBEsol+U single point, 2 runs (18 atoms, 9 k-points, spin-polarised): 39 to 58 s each on 4 vCPUs (Intel Xeon).", "PBEsol+U search for the lowest filling of the orbitals (18 atoms, 9 k-points, spin-polarised, light settings): 6.5 min on 4 vCPUs (Intel Xeon).", "Together these used 12 vCPU-hours."]}}